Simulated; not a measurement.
{"formula": "Ce3Pm4YN8", "space_group": "R-3m", "property": "magnetic ground state among collinear orders", "method": {"name": "r²SCAN", "program": "our DFT code", "known_error": "On compounds of Ce, Yb and the actinides in our tests, it told rightly whether a magnet has a net moment or is an antiferromagnet in 29 of 41, and gave moments to 30 of 43 that have no magnetic order. Its competing phases and elements may have used any of our builds. Put on one zero, their energies agreed within 0.13 meV per atom in nine of ten, but about one magnetic run in fifty ended in another state."}, "notes": ["The moments are spins alone, and a site's is that within a sphere whose radius is about 0.4 of its atom's shortest bond.", "Pm is calculated as trivalent, with its 4f electrons held in the core, so their moment and levels are left out. Its PAW file is pslibrary's, regenerated with an added f projector that was set by agreement with VASP.", "r²SCAN leaves the 4f electron of trivalent Ce at the Fermi level, which can make an insulator a metal. A partly filled 4f shell has several states in r²SCAN, and a calculation can end in one that is up to 0.1 eV per atom above the lowest.", "r²SCAN can give a metal moments that are too large, or that the real one lacks, and can choose the wrong order.", "The moment on Ce is the spin alone, without the orbital moment, which opposes the spin and is usually larger."], "caution": "Some of these results are doubtful; see the notes after them.", "structure": {"cell": {"a": 7.154, "c": 17.543}, "sites": [["Ce", "9d", 0.5, 0, 0.5], ["Pm", "3a", 0, 0, 0], ["Pm", "9e", 0.5, 0, 0], ["Y", "3b", 0, 0, 0.5], ["N", "6c", 0, 0, 0.2477], ["N", "18h", 0.167, 0.833, 0.0865]], "relaxed_in": "r²SCAN", "starting_structure": "a calculated one from the Alexandria database"}, "values": {"magnetic_order_without_the_4f_moments_of_Pm": "antiferromagnetic", "kind_of_order_is_decided_in_this_method": false, "net_moment_without_the_4f_moments_of_Pm_μB_per_formula_unit": 0.0, "site_moments_without_the_4f_moments_of_Pm_μB": {"Ce": [0.45, -0.45]}, "list_of_orders": [{"order": "the ground state's order (spins opposed in none of the Ce–Ce pairs at 3.58 Å and half at 6.20 Å)", "energy_meV_per_magnetic_atom": -0.1}, {"order": "parallel spins", "energy_meV_per_magnetic_atom": 0}, {"order": "spins opposed in 1/3 of the Ce–Ce pairs at 3.58 Å and half at 6.20 Å", "energy_meV_per_magnetic_atom": 8.9}, {"order": "spins opposed in 1/3 of the Ce–Ce pairs at 3.58 Å and 2/3 at 6.20 Å", "energy_meV_per_magnetic_atom": 10.0}]}, "ground_state": {"method": "r²SCAN", "program": "our DFT code", "energy_above_hull_meV_per_atom": 6}, "notes_on_the_results": {"notes": ["By their coarse meshes of k-points, the list's energies can be several meV off.", "The magnetic order is undecided, since the lowest states are too close to rank with confidence. One of them has a net moment of 1.7 μB per formula unit, and the values are for another. Spins are parallel out to 3.58 Å, and opposed in half of the Ce–Ce pairs at 6.20 Å and in half at 7.16 Å. The spins form alternating (001) layers, 5.8 Å apart.", "This is the lowest state found from ten collinear starts. The list's distances and energies, per Ce, are from rougher runs with fewer k-points, on the structure relaxed from parallel spins. With the full k-points, and relaxed only where that promised a gain, this state lies 0.8 meV per Ce below parallel spins. Relaxing this order promised next to no gain, so its structure is the one to which the parallel start relaxed. The list leaves out further states, from +10.2 up."]}}